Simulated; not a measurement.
{"formula": "RbMgAlCl6", "space_group": "P-31c", "property": "band gap", "method": {"name": "HSE06, without phonons or spin–orbit coupling, but for the values that name the coupling", "program": "dft"}, "values": {"band_gap_eV": 6.53, "gap_type": "indirect", "valence_top_at": "M", "conduction_bottom_at": "Γ", "least_direct_gap_eV": 6.59, "least_direct_gap_at": "Γ", "band_gap_with_spin_orbit_eV": 6.52}, "structure": {"cell": {"a": 6.262, "c": 14.526}, "sites": [["Rb", "2b", 0, 0, 0], ["Mg", "2c", "1/3", "2/3", 0.25], ["Al", "2d", "2/3", "1/3", 0.25], ["Cl", "12i", 0.0187, 0.3758, 0.6567]], "relaxed_in": "r²SCAN+rVV10", "starting_structure": "a calculated one from the Alexandria database"}, "ground_state": {"method": "r²SCAN+rVV10", "program": "dft", "energy_above_hull_meV_per_atom": 53, "band_gap_eV": 5.79, "magnetic_order": "none"}, "notes_on_the_results": {"notes": ["The gap with spin–orbit coupling is HSE06's, less the 0.01 eV that the coupling takes from the gap in r²SCAN on this structure."], "on_the_method": {"known_error": "In our tests on 19 halides to which it gave over 6 eV, HSE06 was 2 eV narrower than the measured gap on average."}}, "run_times": {"this_property": ["HSE06 single point with band energies (18 atoms, 12 k-points, bands at 3 k-points): 32 s on 16 vCPUs (Intel Xeon).", "r²SCAN single point, 2 runs (18 atoms): 17 s (32 k-points) and 21 s (108 k-points) on 4 vCPUs (Intel Xeon).", "r²SCAN single point with band energies, 2 runs (18 atoms, 32 k-points): 10 s (bands at 38 k-points) and 11 s (bands at 21 k-points) on 16 vCPUs (Intel Xeon).", "r²SCAN+SOC single point with band energies (18 atoms, 32 k-points, with a search for the band edges over many further k-points): 23 s on 16 vCPUs (Intel Xeon).", "Together these used 23 vCPU-minutes.", "Of these, the runs added for a study of the band edges with spin–orbit coupling (methods run: r²SCAN, r²SCAN+SOC) used 14 vCPU-minutes.", "A calculation may also rest on runs that weren't added for it."]}}